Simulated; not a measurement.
{"formula": "CrCoP", "space_group": "Pnma", "property": "surface energy and work function", "of": {"face": "(1 0 0)", "terminations": ["half a plane of Cr, with Co at 0.77 Å beneath it as cut", "half a plane of Cr, with Cr at 0.28 Å, Co at 0.98 Å and P at 1.43 Å beneath it as cut"]}, "method": {"name": "r²SCAN on a slab", "program": "dft", "known_error": "In our r²SCAN tests on four faces of Fe and Ni, work functions were 0.25 to 1.0 eV too low, and Fe's mean surface energy matched measurement; other magnets' are untested."}, "notes": ["Those differ slightly, which adds to the error of any difference between the runs, and can by itself fail a check.", "The surface stress is rough: in our test on one face of a metal, it went from 0.8 to 1.9 N/m with the mesh and the thickness.", "The moments are sizes, for each element's outermost atoms, however deep those lie. Each is within a sphere whose radius is about 0.4 of its atom's shortest bond, so a change in that bond at the face changes the value by that alone.", "The cut leaves half of one plane on each side, and a face that ends in a whole plane can have very different values.", "The cut breaks 25.6 Cr–Co (2.67 to 2.80 Å), 19.2 Cr–P (2.39 to 2.51 Å), 8.5 Co–Co (2.64 Å), 8.5 Co–P (2.21 to 2.24 Å) and 4.3 Cr–Cr (2.91 Å) bonds per nm², for the two new faces together.", "The slab's two sides differ, so its energy and stress are their means, and any pair of numbers is in the order of the terminations.", "The slab is bare and stoichiometric. A learned potential (PET-OMat) chose its cut and starting positions, from which r²SCAN relaxed it, with its middle held. A reconstruction may have been missed, and no other thickness was tried.", "The remaining notes are on the crystal's structure and ground state.", "r²SCAN can give a metal moments that are too large, or that the real one lacks, and can choose the wrong order.", "r²SCAN's large moments on Cr made several metals' volumes over 5% too large in our tests."], "caution": "Some of these results are doubtful; see the notes after them.", "structure": {"cell": {"a": 5.872, "b": 3.518, "c": 6.667}, "sites": [["Cr", "4c", 0.0258, 0.25, 0.1698], ["Co", "4c", 0.1441, 0.25, 0.5659], ["P", "4c", 0.2714, 0.25, 0.8757]], "relaxed_in": "r²SCAN", "starting_structure": "a calculated one from the Materials Project", "slab": {"atoms": 48, "thickness_A": 11.7, "surface_cell": {"a": 6.67, "b": 7.04, "gamma": 90.0}}}, "values": {"mean_surface_energy_J_per_m2": 2.01, "work_function_eV": [4.05, 3.76], "mean_tensile_surface_stress_averaged_over_directions_N_per_m": 0.2, "outer_atoms_move_out_from_slab_middle_A": [{"Cr": -0.17}, {"Cr": -0.17}], "moment_within_spheres_of_topmost_atoms_μB": [{"Cr": 3.27, "Co": {"least": 0.95, "greatest": 1.27}}, {"Cr": 3.39, "Co": 0.27}], "their_moment_within_spheres_in_the_crystal_μB": [{"Cr": 2.63, "Co": 0.36}, {"Cr": 2.63, "Co": 0.56}]}, "ground_state": {"method": "r²SCAN", "program": "dft", "energy_above_hull_meV_per_atom": 0, "magnetic_order": "ferrimagnetic", "kind_of_order_is_decided_in_this_method": false}, "notes_on_the_results": {"notes": ["The slab was started in the crystal's magnetic order, and no other was tried, but the spins of some Co atoms near a face turned over.", "Another cut of this face gives 1.96 J/m², as the mean of its two sides.", "The remaining notes are on the crystal's structure and ground state.", "The magnetic order is undecided, since the lowest states are too close to rank with confidence.", "In its magnetic order, a distortion strains the crystal by up to 0.4% and shifts atoms by up to 0.06 Å, which is averaged out in the structure that is given."]}, "run_times": {"this_property": ["The learned potential PET-OMat, first guess at the structure, which DFT may not use (12 atoms): 13 s on 4 vCPUs (AMD EPYC).", "The learned potential PET-OMat, screening and relaxations of candidate slabs, 3 runs (at most 96 atoms): from 61 s (1 face) to 4.0 min (13 faces) on 16 vCPUs, summing to 6.0 min.", "r²SCAN relaxation in a fixed cell, 4 runs (spin-polarised, cell with vacuum, 6 steps): from 2.2 min (24 atoms, 66 k-points) to 10 min (60 atoms, 24 k-points) on 16 vCPUs (AMD EPYC), summing to 21 min.", "r²SCAN single point (60 atoms, 54 k-points, spin-polarised, cell with vacuum): 5.7 min on 32 vCPUs (AMD EPYC).", "r²SCAN single point, 8 runs (spin-polarised): from 1.8 min (12 atoms, 1,600 k-points) to 5.3 min (48 atoms, 72 k-points, cell with vacuum) on 16 vCPUs (AMD EPYC), summing to 23 min.", "r²SCAN relaxation in a fixed cell (24 atoms, 77 k-points, spin-polarised, cell with vacuum, 5 steps): 9.1 min on 16 vCPUs (AMD EPYC).", "Together these used 19 vCPU-hours.", "These runs were for 5 cuts of its faces together."]}}